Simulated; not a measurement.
{"formula": "Sc7Ga2Te2", "space_group": "Imm2", "property": "magnetic moments under pressure", "method": {"name": "r²SCAN, from cells of slightly less and more volume with the shape and atoms relaxed, at 0 K", "program": "dft", "known_error": "In our tests of r²SCAN on three strongly magnetic metals, the net moment's fall with pressure was within 12% of the measured one in two of them, but three times too small in YFe₂, and in 29 crystals whose d ln m/d ln V was 1 or more, another meta-GGA found no magnetic order in half, and typically differed by a factor of two in the rest."}, "notes": ["The values leave out spin–orbit coupling."], "caution": "The crystal's structure or ground state is in some doubt; see the notes after the results.", "structure": {"cell": {"a": 4.068, "b": 13.849, "c": 8.897}, "sites": [["Sc", "2a", 0, 0, 0], ["Sc", "4d", 0, 0.1316, 0.4001], ["Sc", "4d", 0, 0.315, 0.6136], ["Sc", "4d", 0, 0.3531, 0.2472], ["Ga", "4d", 0, 0.2314, 0.9227], ["Te", "2a", 0, 0, 0.6576], ["Te", "2b", 0, 0.5, 0.7593]], "relaxed_in": "r²SCAN", "starting_structure": "a calculated one from the Alexandria database"}, "values": {"log_moment_slope_with_log_volume": 1.15, "hydrostatic_bulk_modulus_GPa": 72.3}, "ground_state": {"method": "r²SCAN", "program": "dft", "energy_above_hull_meV_per_atom": 18, "magnetic_order": "antiferromagnetic"}, "notes_on_the_results": {"notes": ["With 2% less and more volume (steps of 0.02 in ln V), and the shape and atoms relaxed, in the same magnetic order, the pressure changes by +1.51 and −1.38 GPa, which is a bulk modulus of 72.3 GPa. Each 1% of volume changes a by 0.31%, b by 0.32% and c by 0.37%.", "The integral of the spin density's size, which is 0.24 μB per atom, changes by −2.29% when squeezed and by +2.31% when stretched, so d ln m/d ln V is 1.15.", "The remaining notes are on the crystal's structure and ground state.", "DFT often gives a metal weak moments that the real one lacks, so this one's may not be real."]}, "run_times": {"this_property": ["r²SCAN relaxation in a fixed cell, 7 runs (22 atoms, 225 k-points, spin-polarised): from 3.9 min (3 steps) to 5.5 min (4 steps) on 16 vCPUs (AMD EPYC), summing to 32 min."]}}